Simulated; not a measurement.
{"formula": "TaRuIrZn", "space_group": "F-43m", "property": "Mössbauer parameters", "of": {"nucleus": "99Ru"}, "method": {"name": "r²SCAN", "program": "dft", "known_error": "In our tests its isomer shifts missed 11 measured ones by 0.06 mm/s on average, of a range of 1.9."}, "notes": ["The parameters are for atoms at rest. Velocities are for the γ ray of 89.4 keV.", "The isomer shift is against Ru metal, from the density at the nucleus by a straight line that is fitted to the measured shifts of 11 sites. Four of those are complex ions, which we calculated in salts of our own choice.", "The values leave out spin–orbit coupling."], "structure": {"cell": {"a": 6.162}, "sites": [["Ta", "4a", 0, 0, 0], ["Ru", "4c", 0.25, 0.25, 0.25], ["Ir", "4d", 0.75, 0.75, 0.75], ["Zn", "4b", 0.5, 0.5, 0.5]], "relaxed_in": "r²SCAN", "starting_structure": "a calculated one from the Open Quantum Materials Database"}, "values": {"sites": {"Ru": {"isomer_shift_mm_per_s": -0.39, "quadrupole_coupling_mm_per_s": 0}}}, "ground_state": {"method": "r²SCAN", "program": "dft", "energy_above_hull_meV_per_atom": 0, "magnetic_order": "none"}, "notes_on_the_results": {"notes": ["By Löwdin's projections, Ru's d orbitals hold 7.57 electrons. These counts move charge from anions to cations, so they compare only between sites with like neighbours, and to about 0.03 electron."]}, "run_times": {"this_property": ["r²SCAN single point with electric field gradients, 2 runs (4 atoms): 15 s (19×19×19 k-mesh) and 29 s (26×26×26 k-mesh) on 4 vCPUs (AMD EPYC).", "r²SCAN single point (4 atoms, 15×15×15 k-mesh): 12 s on 4 vCPUs (AMD EPYC).", "Together these used 3.7 vCPU-minutes."]}}